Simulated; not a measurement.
{"formula": "Tl2UV2S6", "space_group": "C2/m", "property": "band gap", "method": {"name": "HSE06, without phonons or spin–orbit coupling", "program": "dft", "known_error": "We have no test on such magnets, and in our tests on four magnetic dioxides of actinides HSE06 missed the measured gap by 0.3 eV on average."}, "notes": ["The least direct gap is taken within one spin.", "HSE06's band edges were sought on its k-mesh, at points where the ground state's bands lie at or near their edges, and where its own levels pointed to a narrower gap. So a place that symmetry doesn't fix is usually taken from those bands, and is only rough.", "HSE06 can open a false gap in a magnetic chalcogenide, pnictide or intermetallic compound of V, Cr, Fe, Co or Ni that is really a metal, or make a real gap far too wide: in one of our tests three times the measured one.", "Spin–orbit coupling, which is left out, splits a partly filled f shell, and may change this gap markedly.", "Coordinates of k are in the reciprocal axes of the conventional cell.", "The remaining notes are on the crystal's structure and ground state.", "A partly filled 5f shell has several states in r²SCAN, and a calculation can end in one that is up to 0.1 eV per atom above the lowest, with another gap and another ranking of the magnetic orders.", "The ground state's moments on uranium are the spins alone, without the orbital moments that spin–orbit coupling brings. The real moments on uranium, and their order, may be quite different, or they may vanish.", "r²SCAN puts the filled 5f levels of uranium too high and the empty ones too low, so the real gap may be much wider than r²SCAN's.", "r²SCAN can choose the wrong magnetic order, or give one to a crystal that really has none."], "caution": "The crystal's structure or ground state is in some doubt; see the notes after the results.", "values": {"band_gap_eV": 0.74, "gap_type": "indirect", "valence_top_at": "Γ", "conduction_bottom_at": "zone-boundary point k = (0, 1, 0.5)", "least_direct_gap_eV": 0.86, "least_direct_gap_at": "near k = (0.3, 1, −0.33)", "band_gap_with_spin_orbit_eV": null}, "structure": {"cell": {"a": 6.388, "b": 10.826, "c": 7.868, "beta": 104.22}, "sites": [["Tl", "4g", 0, 0.1684, 0], ["U", "2c", 0, 0, 0.5], ["V", "4h", 0, 0.3437, 0.5], ["S", "4i", 0.2934, 0, 0.307], ["S", "8j", 0.2301, 0.1781, 0.6805]], "relaxed_in": "r²SCAN", "starting_structure": "a calculated one from the Alexandria database"}, "ground_state": {"method": "r²SCAN", "program": "dft", "energy_above_hull_meV_per_atom": 0, "band_gap_eV": 0.16, "band_gap_with_spin_orbit_eV": 0.14, "magnetic_order": "ferromagnetic", "kind_of_order_is_decided_in_this_method": false}, "notes_on_the_results": {"notes": ["Both edges belong to the majority spin.", "HSE06 with spin–orbit coupling isn't set up here for magnets. The change that the coupling makes in r²SCAN would leave a gap of 0.72 eV, but what it does to this partly filled shell there needn't hold in HSE06.", "The remaining notes are on the crystal's structure and ground state.", "The magnetic order is undecided, since the lowest states are too close to rank with confidence.", "The gap depends on the order: in r²SCAN and on the same k-points, another state, with opposed spins and no net moment, has a gap that is 0.08 eV wider."]}, "run_times": {"this_property": ["HSE06 single point with band energies, 5 runs (11 atoms, 30 k-points, spin-polarised): from 5.0 min (bands at 9 k-points) to 8.5 min (bands at 14 k-points) on 16 vCPUs (Intel Xeon), summing to 33 min.", "PBEsol+U single point, 2 runs (11 atoms, 12 k-points, spin-polarised): 13 to 94 s each on 4 vCPUs (Intel Xeon).", "PBEsol+U search for the lowest filling of the orbitals (11 atoms, 12 k-points, spin-polarised, light settings): 2.2 min on 4 vCPUs (Intel Xeon).", "Together these used 9.1 vCPU-hours."]}}